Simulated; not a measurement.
{"formula": "Ca2MnAsO6", "space_group": "P2_1/m", "property": "orbital make-up of the electronic states", "method": {"name": "r²SCAN+U (U = 1.7 eV on Mn), with Löwdin's projections of the states", "program": "our DFT code", "known_error": "In our tests on eleven compounds of Cr to Ni, VASP's U, which acts on other orbitals than our DFT code's, gave the d states 1 to 9 points more of the valence edge, in one made the lowest empty state another band's, and moved the d states' centre up by up to 0.4 eV and the anion's p down by up to 0.6 in the five where those were compared, while another choice of orbitals often changes a share by 10 to 60% of itself."}, "notes": ["Our DFT code projects the states on free atoms' orbitals, made orthogonal by Löwdin's method, and our own script averages over energy, so counts and shares are approximate.", "A shell's centre is the mean energy of the middle 80% of its filled states, over all its element's atoms, and its marks are the means around their 10% and 90% points. Its count includes its share of the bonds, so a formally empty shell has one too.", "What a shell has below the lowest energy that is counted, as in the 2s bands of N, O and F, is left out, so its count can be short.", "Energies are from the valence-band top, and states are counted down to −12 eV, or −17 for As 4s. A shell may have gaps between its marks, so its centre is a mean and needn't be a level. Weight in a distant band can pull a mark far out, and the centre too.", "The U lowers the filled states of the shell that it acts on and raises the empty ones, so these figures depend on its size.", "The shares of the highest filled and the lowest empty state are means over any states that are degenerate with them. Those within 0.3 eV can differ, since a flatter band nearby can outweigh that state.", "The rest of the states lies in shells that aren't named, such as most elements' outer s, or in no orbital, as between the atoms. Most metals' empty p shells aren't projected on, so their neighbours' counts and shares take in part of that weight.", "The empty d shell of Ca is projected on for the shares, and not for the counts.", "The d shell of Ca is wide enough to take in part of the neighbours' states, so its weight in the filled states can be too high.", "The remaining notes are on the crystal's structure and ground state.", "In our tests on oxides, the gap in r²SCAN with a U missed measured ones by 0.5 eV on average, and was about as often too wide as too narrow.", "r²SCAN+U can choose the wrong magnetic order, or give one to a crystal that really has none."], "caution": "The crystal's structure or ground state is in some doubt; see the notes after the results.", "structure": {"cell": {"a": 5.401, "b": 7.392, "c": 5.418, "beta": 93.32}, "sites": [["Ca", "2e", 0.0154, 0.25, 0.5419], ["Ca", "2e", 0.503, 0.25, 0.0399], ["Mn", "2a", 0, 0, 0], ["As", "2d", 0.5, 0, 0.5], ["O", "2e", 0.5876, 0.25, 0.4774], ["O", "2e", 0.9335, 0.25, 0.9768], ["O", "4f", 0.2192, 0.0421, 0.2968], ["O", "4f", 0.3196, 0.0395, 0.7619]], "relaxed_in": "r²SCAN+U (U = 1.7 eV on Mn)", "starting_structure": "a calculated one from the Open Quantum Materials Database"}, "values": {"filled_shells": {"Mn 3d": {"electrons_per_atom": 4.9, "centre_eV": -3.38, "lower_mark_eV": -5.4, "upper_mark_eV": -0.7}, "As 4s": {"electrons_per_atom": 0.6, "centre_eV": -9.78, "lower_mark_eV": -10.6, "upper_mark_eV": -6.5}, "As 4p": {"electrons_per_atom": 1.2, "centre_eV": -5.95, "lower_mark_eV": -7.6, "upper_mark_eV": -3.6}, "O 2p": {"electrons_per_atom": 5.1, "centre_eV": -2.74, "lower_mark_eV": -6.0, "upper_mark_eV": -0.9}}, "shares_within_0.3_eV_of_the_valence_band_top_percent": {"O 2p": 57, "Mn 3d": 35, "Ca 3d": 1, "As 4p": 1, "As 4s": 1, "the rest": 5}, "shares_within_0.3_eV_of_the_conduction_band_bottom_percent": {"Mn 3d": 59, "O 2p": 27, "As 4s": 4, "Ca 3d": 1, "As 4p": 1, "the rest": 9}, "shares_of_the_highest_filled_state_percent": {"O 2p": 68, "Mn 3d": 26, "As 4s": 1, "Ca 3d": 1, "the rest": 4}, "shares_of_the_lowest_empty_state_percent": {"Mn 3d": 55, "O 2p": 27, "As 4s": 7, "Ca 3d": 1, "the rest": 10}}, "ground_state": {"method": "r²SCAN+U", "program": "our DFT code", "energy_above_hull_meV_per_atom": 95, "magnetic_order": "antiferromagnetic"}, "notes_on_the_results": {"notes": ["The remaining notes are on the crystal's structure and ground state.", "The electrons with a U may settle in several states, and this is the lowest that a search found in this cell."]}, "run_times": {"this_property": ["Our DFT code, r²SCAN+U single point with density of states, 2 runs (40 atoms, 4×4×4 k-mesh, 448-point k-mesh for the density of states, spin-polarised): 2.5 to 3.0 min each on 16 vCPUs (AMD EPYC).", "Of these, the runs added for the analysis of the shells (methods run: r²SCAN+U) used 40 vCPU-minutes.", "Of these, the runs added for the analysis of the band edges (methods run: r²SCAN+U) used 48 vCPU-minutes.", "A calculation may also rest on runs that weren't added for it."]}}